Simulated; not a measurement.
{"formula": "Ba2AgF8", "space_group": "Immm", "property": "surface energy and band edges", "of": {"face": "(1 0 1)", "terminations": ["2 F, with Ag at 0.47 Å beneath it as cut", "F, with Ba at 0.17 Å beneath it as cut"]}, "method": {"name": "r²SCAN on a slab", "program": "dft"}, "notes": ["The cut breaks 21.0 Ba–F (2.70 to 3.14 Å) and 5.3 Ag–F (2.87 Å) bonds per nm², for the two new faces together.", "The slab's two sides differ, so its energy and stress are their means, and any pair of numbers is in the order of the terminations.", "The slab is bare and stoichiometric. A learned potential (PET-OMat) chose its cut.", "The remaining notes are on the crystal's structure and ground state.", "Where the moments lie on non-metals, the gap in r²SCAN can be far narrower than a hybrid functional's.", "r²SCAN can choose the wrong magnetic order, or give one to a crystal that really has none."], "caution": "Some of these results are doubtful; see the notes after them.", "values": {"mean_surface_energy_J_per_m2": null, "ionisation_energy_eV": null, "electron_affinity_eV": null}, "structure": {"cell": {"a": 4.692, "b": 5.313, "c": 13.539}, "sites": [["Ag", "2a", 0, 0, 0], ["Ba", "4i", 0, 0, 0.3189], ["F", "4h", 0, 0.1891, 0.5], ["F", "4j", 0.5, 0, 0.2204], ["F", "8l", 0, 0.2412, 0.1072]], "relaxed_in": "r²SCAN", "starting_structure": "a calculated one from the Alexandria database", "slab": {"atoms": 66, "thickness_A": 26.6, "surface_cell": {"a": 5.31, "b": 7.64, "gamma": 110.3}}}, "ground_state": {"method": "r²SCAN", "program": "dft", "energy_above_hull_meV_per_atom": 40, "magnetic_order": "antiferromagnetic"}, "notes_on_the_results": {"notes": ["As cut, the slab has an electric field inside, from a polar cut or from charge that passes between its sides, and it wasn't relaxed. Another termination of this face needn't have one. Such a field tilts a slab's levels, and makes its energy depend on its thickness. So its figures are unreliable, and none is given as a value.", "The remaining notes are on the crystal's structure and ground state.", "Started from a learned potential's guess instead, DFT relaxes the crystal into another form, with space group C2/m and 15.28 Å³ per atom, which is 29 meV per atom lower, and which the energy above the hull doesn't count."], "on_the_method": {"known_error": "None applies, since it gives no value."}}, "run_times": {"this_property": ["The learned potential PET-OMat, first guess at the structure, which DFT may not use (22 atoms): 11 s on 4 vCPUs (AMD EPYC).", "The learned potential PET-OMat, screening and relaxations of candidate slabs, 7 runs: from 11 s (at most 96 atoms) to 12 min (at most 96 atoms, 9 faces) on 16 vCPUs (AMD EPYC), summing to 31 min.", "r²SCAN relaxation in a fixed cell, 7 runs (spin-polarised, cell with vacuum): from 67 s (44 atoms, 8 k-points, 7 steps) to 10 min (176 atoms, 6 k-points, 10 steps) on 16 vCPUs (AMD EPYC), summing to 40 min.", "r²SCAN single point, 17 runs (spin-polarised): from 14 s (22 atoms, 48 k-points) to 18 min (110 atoms, 24 k-points, cell with vacuum) on 16 vCPUs (AMD EPYC), summing to 64 min.", "r²SCAN single point (22 atoms, 32 k-points, spin-polarised): 33 s on 4 vCPUs (AMD EPYC).", "r²SCAN single point (176 atoms, 24 k-points, spin-polarised, cell with vacuum): 23 min on 32 vCPUs (AMD EPYC).", "r²SCAN single point with band energies, 2 runs (bands at 14 k-points, spin-polarised, cell with vacuum): 4.8 min (132 atoms, 4 k-points) and 8.7 min (176 atoms, 6 k-points) on 16 vCPUs (AMD EPYC).", "r²SCAN single point with band energies (22 atoms, 30 k-points, bands at 1 k-point, spin-polarised): 24 s on 4 vCPUs (AMD EPYC).", "HSE06 single point with band energies (22 atoms, 30 k-points, bands at 3 k-points, spin-polarised): 62 s on 16 vCPUs (AMD EPYC).", "HSE06 single point, 2 runs (4 k-points, spin-polarised, cell with vacuum): 8.5 min (88 atoms) and 17 min (110 atoms) on 16 vCPUs (AMD EPYC).", "Together these used 59 vCPU-hours.", "These runs were for 5 cuts of its faces together."]}}